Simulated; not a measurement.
{"formula": "C18H18ClFeN", "space_group": "P-1", "property": "effective masses", "method": {"name": "r²SCAN+rVV10 without spin–orbit coupling or phonons, as the bare bands' conductivity masses, averaged over each edge's carriers at 300 K", "program": "The DFT code and BoltzTraP2 26.3.1"}, "notes": ["A carrier's mass is the harmonic mean over directions.", "The distance to the next band is the least at one k-point, among the states within 0.1 eV of the edge.", "A density-of-states mass gives the effective density of states at 300 K, and can lie under the conductivity mass where a band isn't parabolic.", "Values are capped at 50 mₑ. A heavier mass is only rough, and the interpolation's noise can make it far too light.", "Coordinates of k are in the reciprocal axes of the conventional cell.", "The remaining notes are on the crystal's structure and ground state.", "In a crystal of molecules, the gap in r²SCAN+rVV10 was typically 35 to 45% narrower than by G₀W₀ in our tests."], "caution": "Some of these results are doubtful; see the notes after them.", "structure": {"cell": {"a": 7.979, "b": 10.107, "c": 10.292, "alpha": 116.68, "beta": 90.22, "gamma": 107.57}, "sites": [["N", "2i", 0.2484, 0.323, 0.447], ["H", "2i", 0.0078, 0.7368, 0.9462], ["H", "2i", 0.0699, 0.4964, 0.8112], ["H", "2i", 0.0367, 0.7388, 0.4669], ["H", "2i", 0.0478, 0.3644, 0.3517], ["H", "2i", 0.0954, 0.0224, 0.6051], ["H", "2i", 0.1418, 0.2292, 0.2273], ["H", "2i", 0.196, 0.544, 0.0338], ["H", "2i", 0.2368, 0.2727, 0.8744], ["H", "2i", 0.2218, 0.6056, 0.5278], ["H", "2i", 0.2543, 0.1621, 0.5176], ["H", "2i", 0.2641, 0.4333, 0.3133], ["H", "2i", 0.2995, 0.9905, 0.1057], ["H", "2i", 0.3678, 0.9252, 0.4871], ["H", "2i", 0.4103, 0.1803, 0.4006], ["H", "2i", 0.4335, 0.3446, 0.6807], ["H", "2i", 0.467, 0.8076, 0.2178], ["H", "2i", 0.4676, 0.8177, 0.9776], ["H", "2i", 0.4755, 0.4304, 0.076], ["Fe", "2i", 0.12, 0.8085, 0.2352], ["C", "2i", 0.022, 0.8221, 0.0602], ["C", "2i", 0.0324, 0.0521, 0.7022], ["C", "2i", 0.0588, 0.5958, 0.2313], ["C", "2i", 0.1074, 0.1827, 0.845], ["C", "2i", 0.1151, 0.7206, 0.379], ["C", "2i", 0.1445, 0.0334, 0.2922], ["C", "2i", 0.1767, 0.9553, 0.1445], ["C", "2i", 0.1719, 0.3389, 0.3291], ["C", "2i", 0.1997, 0.6172, 0.1498], ["C", "2i", 0.2733, 0.1752, 0.4185], ["C", "2i", 0.2848, 0.5936, 0.613], ["C", "2i", 0.2908, 0.8196, 0.3891], ["C", "2i", 0.3109, 0.4511, 0.5833], ["C", "2i", 0.3412, 0.7202, 0.7534], ["C", "2i", 0.3432, 0.7562, 0.2472], ["C", "2i", 0.4004, 0.447, 0.6994], ["C", "2i", 0.425, 0.7162, 0.8694], ["C", "2i", 0.4542, 0.5766, 0.8381], ["Cl", "2i", 0.3026, 0.8926, 0.7847]], "relaxed_in": "r²SCAN+rVV10", "starting_structure": "a measured one from the Crystallography Open Database"}, "values": {"electron_mass_mₑ": 14, "electron_masses_by_direction_mₑ": {"at 15° from [101]": 6.8, "at 2° from [10−1]": 16, "at 4° from the normal to the ac plane": "over 50"}, "electron_density_of_states_mass_mₑ": 11, "effective_density_of_conduction_states_at_300_K_per_cm3": 9.3e+20, "conduction_bottom_at": "near k = (0.4, 0.25, −0.25)", "distance_to_the_next_conduction_band_eV": 0.05, "hole_mass_mₑ": "over 50", "hole_masses_by_direction_mₑ": {"at 24° from the normal to the ac plane": "over 50", "at 14° from the normal to the bc plane": "over 50", "at 13° from c": "over 50"}, "hole_density_of_states_mass_mₑ": 26, "effective_density_of_valence_states_at_300_K_per_cm3": 3.4e+21, "valence_top_at": "zone-boundary point k = (0.5, 0, −0.5)", "distance_to_the_next_valence_band_eV": 0.0}, "ground_state": {"method": "r²SCAN+rVV10", "program": "dft", "energy_above_hull_meV_per_atom": 211, "magnetic_order": "none"}, "notes_on_the_results": {"notes": ["Electrons, whose edge lies at a point near k = (0.4, 0.25, −0.25): 6.81 mₑ at 15° from [101], 16.0 at 2° from [10−1] and 98 at 4° from the normal to the ac plane, with a harmonic mean of 13.7. Their density-of-states mass, with all bands and valleys, is 11.1 mₑ. At the edge's own wavevector, the next band lies 0.19 eV higher. Among the states within 0.1 eV of the edge, that vertical distance falls to about 0.05 eV.", "Holes, whose edge lies at the zone-boundary point k = (0.5, 0, −0.5): 130 mₑ at 24° from the normal to the ac plane, 210 at 14° from the normal to the bc plane and 340 at 13° from c, with a harmonic mean of 200. Their density-of-states mass, with all bands and valleys, is 26.5 mₑ. At the edge's own wavevector, the next band lies 0.02 eV lower. Among the states within 0.1 eV of the edge, that vertical distance falls to zero.", "HSE06 puts the conduction bottom at zone-boundary point k = (0.5, 0, 0), so the electrons' masses may differ from these.", "HSE06 puts the valence top at zone-boundary point k = (0, 0.5, −0.5), so the holes' masses may differ from these.", "The remaining notes are on the crystal's structure and ground state.", "Its volume ends 7% smaller than in the measured structure from which it began. The calculation leaves out thermal and zero-point expansion."], "on_the_method": {"known_error": "We have no test on crystals of molecules or on bands as narrow as its electrons' and holes', whose masses depend strongly on the functional, and whose real carriers often hop as small polarons."}}, "run_times": {"this_property": ["r²SCAN+rVV10 single point with band energies, 5 runs (78 atoms, 18 k-points): from 10 s (bands at 1 k-point) to 3.0 min (bands at 320 k-points) on 16 vCPUs (Intel Xeon), summing to 7.0 min.", "BoltzTraP2, band interpolation and Boltzmann transport (78 atoms, 14 bands, 299 irreducible k-points): 4 s on 4 vCPUs (Intel Xeon).", "Together these used 1.9 vCPU-hours."]}}